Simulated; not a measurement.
{"material": "amorphous SiO₂/largely crystalline HfO₂ with an oxide layer of 50% Nb and 50% P", "family": "dipole layers between amorphous silica and largely crystalline hafnia", "design": {"dopant": "P", "codopant": "Nb", "share": 50}, "added_cations_1e14_per_cm2": {"Nb": 3.63, "P": 3.63}, "method": "Learned potentials made this structure. NEP89 quenched the two films, and PET-MAD relaxed them, and then, with every mass set to 25 u, melted the middle of the stack at 5000 K, held it at 3200 K for 4.5 ps, cooled it to 1400 K in 9 ps and then to 100 K, and relaxed it. r²SCAN at 500 eV (PAW, Γ point, dipole correction) then relaxed it for up to 12 steps, towards 0.12 eV/Å. Atoms tagged 0 stayed where the potentials put them, and those tagged 2 moved as one body. The undoped stacks' and crystalline oxides' values were calculated beforehand in the DFT code, with the same PAW files. A threshold shift is the vacuum step of a blank, which is the same stack with a layer of HfO₂, less this stack's. In trials with P alone, no chain of bonds joined the silica to the hafnia in 3 of 16 cells. The shift of such a cell is that of two separate faces with the oxide between them, and not of a bonded gate stack.", "check_against_measurements": "This method missed its check: for six elements, differences between mean shifts were 0.32 V off, where 0.25 was allowed and predicting no change gives 0.44. That supports a large change's direction, and not its size. The other quantities are unchecked. No measured shift was compared for Nb. No measured shift was compared for P.", "limits": "There is no silicon channel, gate metal or fixed charge, and the layer was put at the interface by hand. The potentials have no explicit long-range electrostatics. PET-MAD's energies favour large dipoles more than r²SCAN's do, so it probably exaggerates differences between layers. The slab's free faces can set its gap. The melt's height is fixed by an assumed volume for each oxide, which the added thickness mostly repeats.", "note": "This is one small glass. Its step scatters from glass to glass by 0.6 to 1.2 V, depending on the layer, so only the mean of many is a prediction. A state's shares are as the DFT code divides it among the atoms, and another division would give other shares.", "zero_of_the_shifts": "The blank only adds HfO₂ to HfO₂, which should shift nothing, yet its vacuum step lies 0.26 ± 0.05 V from that of the stack with no layer, for an unknown cause. So the zero of these shifts is unsure by about that much, and those from the blank were mostly more negative than the measured ones.", "threshold_shift_of_all_cells_V": {"mean": -0.368, "standard_error": 0.099, "cells": 125, "mean_from_the_stack_with_no_layer": -0.098}, "r2SCAN": {"vacuum_step_hafnia_less_silica_eV": -0.613, "slab_gap_eV": 2.703, "highest_filled_state_shares": {"O": 0.95, "Si": 0.0, "Hf": 0.05, "P": 0.0, "Nb": 0.0}, "lowest_empty_state_shares": {"O": 0.33, "Si": 0.03, "Hf": 0.0, "P": 0.0, "Nb": 0.64}, "threshold_shift_V": -1.032, "largest_force_left_eV_per_angstrom": 0.342, "dopants": {"Nb": {"effective_coordination_number": 5.11, "oxygen_bond_angstrom": 1.952, "share_of_its_oxygens_on_Si": 0.26, "share_of_its_oxygens_on_Hf": 0.32}, "P": {"effective_coordination_number": 3.89, "oxygen_bond_angstrom": 1.54, "share_of_its_oxygens_on_Si": 0.06, "share_of_its_oxygens_on_Hf": 0.5}}, "Si_O_Si_bridges": 45, "oxygens_on_one_Si": 6, "O_O_bonds": 0}, "structure_from_the_learned_potentials": {"cell_angstrom": [10.5, 10.5, 30.0], "elements": "O O O O O O Si Si Si O O O Si O Si Si Si Si O O O O O Si O O O Si O O Si O O O Si O O O Si O O Si O O O O O Si Si O Si O O O O O Si O O Si O Si O Si Si Si O O Si O O O O Hf Hf O Hf Hf O O Hf O O O Hf O O O O O O O Hf O Hf O O O O O Hf Hf O O O Hf Hf Hf O Hf O Hf O O O Hf O Hf O O O O O Hf O O O O O Hf O O Hf O Hf O O O Hf O O Hf Hf O O O O O O O O P Nb Nb O Nb O P O O O O O O O Nb O O O O P P", "tags": "1100110000001101000110000111010110110110110000010000101110000101010101111222211212222121212221212122212221121111211212122121111222121111111122121111111111111111111111111111", "positions_angstrom": [[0.38, 5.79, 12.364], [3.028, 5.358, 10.372], [2.245, 6.961, 5.886], [9.739, 0.756, 5.1], [0.909, 1.242, 11.09], [8.377, 1.754, 10.65], [4.377, 3.445, 6.668], [8.325, 4.834, 6.448], [2.793, 5.748, 6.815], [3.972, 4.904, 6.036], [1.731, 2.239, 8.738], [9.006, 8.667, 5.428], [5.586, 3.448, 12.857], [4.361, 8.993, 12.464], [6.05, 4.673, 8.676], [8.062, 0.231, 11.152], [5.438, 9.182, 6.504], [8.047, 7.608, 6.225], [8.058, 1.578, 6.871], [3.023, 2.762, 10.872], [3.531, 7.842, 10.395], [2.16, 9.079, 7.637], [0.265, 2.458, 6.676], [9.608, 6.411, 8.459], [4.755, 3.789, 8.228], [7.011, 3.888, 9.752], [2.636, 7.082, 12.826], [0.529, 10.173, 11.156], [3.973, 8.956, 5.829], [8.934, 4.217, 11.585], [6.451, 1.424, 6.748], [6.897, 0.15, 12.335], [2.553, 4.424, 12.803], [10.213, 9.863, 7.307], [10.224, 5.004, 11.104], [0.692, 3.871, 10.481], [1.187, 9.284, 5.229], [5.48, 6.024, 9.41], [3.383, 4.216, 11.434], [9.506, 5.06, 7.561], [9.662, 6.068, 10.023], [1.779, 5.78, 13.178], [5.422, 9.258, 8.147], [1.712, 4.614, 7.286], [3.032, 2.526, 6.554], [6.487, 8.022, 6.098], [5.645, 2.652, 6.036], [3.909, 6.476, 9.603], [9.346, 2.083, 6.01], [3.34, 6.514, 8.127], [2.411, 8.58, 6.101], [6.914, 4.845, 7.295], [7.326, 10.026, 9.868], [8.411, 7.38, 7.834], [0.505, 9.555, 9.691], [9.467, 10.075, 11.656], [1.536, 2.494, 10.304], [0.404, 7.352, 8.23], [8.251, 6.157, 5.511], [1.647, 2.975, 7.309], [6.047, 0.08, 5.945], [3.004, 8.325, 11.87], [5.942, 1.275, 8.281], [7.821, 3.234, 10.997], [10.173, 9.781, 5.686], [5.877, 10.426, 9.204], [8.738, 3.546, 5.526], [4.922, 0.271, 10.514], [0.667, 8.96, 8.251], [4.944, 4.436, 11.764], [1.703, 9.31, 11.88], [4.704, 2.11, 12.847], [9.19, 9.493, 21.152], [2.05, 4.402, 23.368], [9.047, 4.396, 23.374], [0.298, 0.26, 23.076], [0.303, 6.985, 24.469], [7.36, 7.966, 20.805], [5.531, 9.261, 21.205], [7.301, 5.511, 23.089], [9.026, 0.004, 19.294], [7.301, 0.262, 23.083], [5.552, 5.842, 24.9], [0.282, 2.982, 22.885], [3.799, 1.732, 24.469], [7.338, 9.303, 19.329], [2.048, 0.592, 24.886], [6.014, 6.782, 20.044], [5.547, 3.03, 24.853], [2.013, 9.365, 21.151], [2.058, 8.285, 24.832], [3.817, 8.234, 22.881], [0.294, 1.734, 24.468], [3.378, 7.0, 19.035], [3.808, 6.988, 24.468], [6.049, 10.48, 17.501], [9.054, 8.283, 24.846], [4.396, 1.745, 18.771], [2.054, 5.846, 24.892], [2.042, 3.032, 24.835], [5.553, 9.647, 23.364], [0.356, 8.037, 20.79], [9.05, 0.587, 24.894], [3.803, 0.262, 23.074], [5.558, 8.284, 24.844], [7.089, 3.019, 20.776], [6.335, 6.013, 18.188], [5.553, 4.396, 23.377], [4.041, 9.457, 19.082], [5.712, 0.149, 19.577], [2.405, 4.343, 21.288], [3.829, 2.863, 20.804], [5.545, 0.587, 24.892], [7.547, 1.371, 19.623], [2.037, 6.884, 21.1], [7.297, 1.734, 24.476], [5.456, 1.566, 21.023], [9.049, 9.646, 23.367], [1.875, 2.366, 17.867], [9.056, 5.84, 24.898], [3.807, 2.983, 22.888], [5.398, 7.43, 17.138], [3.805, 5.509, 23.084], [3.731, 8.292, 17.454], [0.079, 0.149, 15.306], [5.49, 4.126, 21.23], [2.02, 1.949, 20.306], [9.041, 3.03, 24.852], [7.295, 2.98, 22.891], [2.051, 9.651, 23.361], [10.387, 8.941, 18.884], [0.3, 5.508, 23.083], [3.615, 8.233, 20.738], [9.074, 6.79, 20.99], [9.244, 5.147, 19.736], [8.862, 4.007, 21.266], [7.828, 2.531, 15.758], [8.316, 6.741, 18.489], [2.179, 5.428, 19.643], [0.387, 6.436, 19.214], [0.297, 8.233, 22.883], [7.306, 6.987, 24.475], [9.91, 7.453, 17.578], [7.307, 8.232, 22.886], [3.232, 0.312, 13.746], [5.695, 4.218, 14.264], [7.018, 3.001, 12.365], [7.458, 4.337, 19.153], [5.162, 4.531, 17.234], [1.915, 7.374, 16.681], [0.036, 5.789, 16.59], [1.09, 2.395, 19.186], [6.844, 0.825, 16.138], [6.572, 3.928, 15.902], [5.355, 0.403, 14.825], [3.834, 2.927, 17.498], [7.44, 5.406, 16.468], [9.318, 10.081, 15.769], [1.691, 5.681, 14.792], [9.346, 8.548, 16.048], [2.374, 4.936, 17.122], [8.021, 10.31, 14.902], [3.347, 1.786, 15.828], [0.547, 3.886, 19.342], [3.467, 9.792, 16.086], [5.012, 0.267, 12.436], [3.616, 4.052, 19.129], [8.712, 0.209, 17.144], [10.364, 1.499, 19.178], [5.587, 2.329, 16.608], [1.546, 5.901, 16.311], [3.748, 0.47, 15.153]]}, "structure_after_r2SCAN": {"cell_angstrom": [10.5, 10.5, 30.0], "elements": "O O O O O O Si Si Si O O O Si O Si Si Si Si O O O O O Si O O O Si O O Si O O O Si O O O Si O O Si O O O O O Si Si O Si O O O O O Si O O Si O Si O Si Si Si O O Si O O O O Hf Hf O Hf Hf O O Hf O O O Hf O O O O O O O Hf O Hf O O O O O Hf Hf O O O Hf Hf Hf O Hf O Hf O O O Hf O Hf O O O O O Hf O O O O O Hf O O Hf O Hf O O O Hf O O Hf Hf O O O O O O O O P Nb Nb O Nb O P O O O O O O O Nb O O O O P P", "tags": "1100110000001101000110000111010110110110110000010000101110000101010101111222211212222121212221212122212221121111211212122121111222121111111122121111111111111111111111111111", "positions_angstrom": [[0.313, 5.804, 12.343], [3.057, 5.334, 10.394], [2.245, 6.961, 5.886], [9.739, 0.756, 5.1], [0.867, 1.253, 11.066], [8.348, 1.726, 10.647], [4.377, 3.445, 6.668], [8.325, 4.834, 6.448], [2.793, 5.748, 6.815], [3.972, 4.904, 6.036], [1.731, 2.239, 8.738], [9.006, 8.667, 5.428], [5.549, 3.348, 12.939], [4.406, 8.891, 12.461], [6.05, 4.673, 8.676], [8.06, 0.199, 11.154], [5.438, 9.182, 6.504], [8.047, 7.608, 6.225], [8.058, 1.578, 6.871], [2.981, 2.765, 10.929], [3.499, 7.827, 10.383], [2.16, 9.079, 7.637], [0.265, 2.458, 6.676], [9.608, 6.411, 8.459], [4.755, 3.789, 8.228], [6.989, 3.872, 9.755], [2.567, 7.088, 12.808], [0.531, 10.178, 11.149], [3.973, 8.956, 5.829], [8.898, 4.183, 11.593], [6.451, 1.424, 6.748], [6.928, 0.094, 12.362], [2.472, 4.455, 12.842], [10.213, 9.863, 7.307], [10.171, 4.991, 11.1], [0.661, 3.882, 10.461], [1.187, 9.284, 5.229], [5.479, 6.019, 9.417], [3.345, 4.216, 11.503], [9.506, 5.06, 7.561], [9.614, 6.056, 10.016], [1.687, 5.81, 13.196], [5.422, 9.258, 8.147], [1.712, 4.614, 7.286], [3.032, 2.526, 6.554], [6.487, 8.022, 6.098], [5.645, 2.652, 6.036], [3.904, 6.462, 9.608], [9.346, 2.083, 6.01], [3.34, 6.514, 8.127], [2.411, 8.58, 6.101], [6.914, 4.845, 7.295], [7.332, 10.005, 9.859], [8.411, 7.38, 7.834], [0.506, 9.548, 9.69], [9.472, 10.052, 11.648], [1.514, 2.508, 10.304], [0.404, 7.352, 8.23], [8.251, 6.157, 5.511], [1.647, 2.975, 7.309], [6.047, 0.08, 5.945], [3.0, 8.314, 11.864], [5.942, 1.275, 8.281], [7.784, 3.202, 11.001], [10.173, 9.781, 5.686], [5.878, 10.423, 9.215], [8.738, 3.546, 5.526], [4.944, 0.234, 10.548], [0.667, 8.96, 8.251], [4.889, 4.388, 11.905], [1.749, 9.361, 11.858], [4.684, 1.99, 12.925], [9.222, 9.321, 21.349], [2.071, 4.223, 23.585], [9.068, 4.217, 23.591], [0.319, 0.082, 23.293], [0.324, 6.807, 24.686], [7.398, 7.836, 21.025], [5.562, 9.076, 21.4], [7.322, 5.332, 23.306], [9.084, -0.183, 19.462], [7.322, 0.083, 23.3], [5.574, 5.663, 25.117], [0.304, 2.804, 23.102], [3.82, 1.554, 24.686], [7.386, 9.137, 19.511], [2.069, 0.414, 25.103], [6.239, 6.559, 20.162], [5.568, 2.851, 25.071], [2.017, 9.233, 21.349], [2.079, 8.107, 25.049], [3.838, 8.056, 23.098], [0.315, 1.555, 24.685], [3.431, 6.849, 19.299], [3.829, 6.809, 24.686], [6.096, 10.34, 17.685], [9.075, 8.104, 25.063], [4.456, 1.639, 18.94], [2.075, 5.667, 25.109], [2.063, 2.853, 25.052], [5.574, 9.468, 23.582], [0.366, 7.871, 21.01], [9.071, 0.409, 25.111], [3.824, 0.083, 23.291], [5.579, 8.105, 25.061], [7.139, 2.852, 20.982], [6.529, 5.809, 18.308], [5.574, 4.218, 23.594], [4.098, 9.298, 19.259], [5.764, -0.01, 19.761], [2.454, 4.16, 21.52], [3.882, 2.719, 20.973], [5.566, 0.408, 25.109], [7.616, 1.187, 19.861], [2.08, 6.748, 21.388], [7.318, 1.555, 24.693], [5.474, 1.395, 21.207], [9.07, 9.468, 23.584], [1.915, 2.226, 18.019], [9.077, 5.661, 25.115], [3.828, 2.804, 23.105], [5.487, 7.235, 17.358], [3.826, 5.331, 23.301], [3.825, 8.07, 17.666], [0.098, 0.009, 15.464], [5.523, 3.959, 21.406], [2.082, 1.79, 20.463], [9.062, 2.852, 25.069], [7.316, 2.802, 23.108], [2.072, 9.473, 23.578], [10.434, 8.735, 19.081], [0.321, 5.329, 23.3], [3.614, 8.132, 20.958], [9.098, 6.636, 21.144], [9.307, 4.965, 19.932], [8.891, 3.852, 21.477], [7.863, 2.305, 15.847], [8.534, 6.452, 18.52], [2.226, 5.294, 19.959], [0.481, 6.268, 19.481], [0.318, 8.054, 23.1], [7.327, 6.809, 24.693], [10.168, 7.201, 17.739], [7.328, 8.053, 23.103], [3.319, 0.114, 13.881], [5.703, 4.024, 14.386], [6.959, 2.945, 12.346], [7.547, 4.123, 19.335], [5.314, 4.317, 17.453], [2.058, 7.021, 16.914], [0.264, 5.402, 16.865], [1.147, 2.235, 19.348], [6.895, 0.623, 16.282], [6.624, 3.72, 16.015], [5.433, 0.18, 14.945], [3.877, 2.768, 17.621], [7.526, 5.189, 16.531], [9.384, 9.874, 15.959], [1.477, 5.824, 14.789], [9.536, 8.354, 16.277], [2.694, 4.546, 16.617], [8.068, 10.016, 15.106], [3.404, 1.472, 16.038], [0.614, 3.726, 19.54], [3.586, 9.482, 16.182], [5.039, 0.168, 12.493], [3.56, 3.927, 19.241], [8.758, 0.006, 17.321], [10.423, 1.33, 19.331], [5.621, 2.133, 16.718], [1.682, 5.61, 16.315], [3.838, 0.207, 15.298]]}, "run_times": ["melt and quench of 2 cells with the learned potential PET-MAD, 64 runs (172 atoms): 2,159 to 6,848 s each on 4 vCPUs (AMD EPYC, Intel Xeon).", "r²SCAN relaxation, 127 runs (172 atoms): 137 to 785 s each on 16 vCPUs (AMD EPYC, Intel Xeon).", "HSE06 single point, 4 runs (172 atoms): 536 to 922 s each on 16 vCPUs (AMD EPYC, Intel Xeon)."]}